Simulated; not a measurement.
{"material": "amorphous Ge₂Y₂O₇ on 4H-SiC", "family": "amorphous insulators on GaN and silicon carbide", "design": {"channel": "4H-SiC", "host": "Y", "guest": "Ge", "share": 0.5, "nitrogen": 0}, "what": "one periodic stack of amorphous Ge₂Y₂O₇ and 4H-SiC(0001), with two interfaces", "formula": "Y18C120Ge18H24O75Si120", "method": "Quenched from the melt with the learned potential PET-MAD, and partly relaxed in r²SCAN with the channel's inner planes held. The barriers use this stack's line-up, HSE06 edges for the channel, and dielectric-dependent PBE0 edges for the vibrating glass. The channel is two mirrored halves, whose backs are capped with hydrogen and face each other across a gap.", "check_against_measurements": {"summary": "Barriers for holes were compared with 18 photoemission values from three groups, mostly of simple oxides on GaN. A change of insulator within one group's values was 0.63 eV off, against 1.03 eV for predicting no change, but among the metal oxides alone it was hardly better than predicting no change. Barriers for electrons failed the same check (1.6 eV off, no better than no change), and oxynitrides, the interface's own dipole and the other properties are unchecked.", "properties": {"barrier for holes": {"bar": "missed, with an error in a change of 0.63 eV, where 0.5 was allowed and predicting no change gives 1.03", "least_change_taken_as_resolved": "0.65 eV"}}, "failed": {"barrier for electrons": "an error in a change of 1.63 eV, against a bar of 0.50 and 1.60 for predicting no change"}}, "known_limit": "Against 12 measured cases on GaN and SiC, ten of this method's conduction edges were within about 0.8 eV, as often high as low. MgO's was about 3 eV too low, and that of an oxide of Al and Ti 1.5 eV too high. So a change in the barrier for electrons between insulators was no better than predicting none.", "caveats": ["By our own rule, a cell is partly crystallised if its cations' strongest Bragg peak is over half a perfect crystal's. Glassy ones have 0.15 to 0.4 of it, and some lie between.", "The hybrid's gaps of these glasses can miss those of real films by about 2 eV either way. Silica's is 9.9 eV against a measured 8.9 (Afanas'ev and Stesmans, 2000), and MgO's barriers on GaN are 2.3 eV for holes and 0.1 for electrons, against a measured 1.2 and 2.8 (Supardan and colleagues, 2019)."], "quench_ps": 13.8, "partly_crystallised": false, "strongest_bragg_peak_of_the_cations": 0.182, "barriers_ev": {"electrons": 0.103, "holes": 2.794}, "r2scan_gap_at_one_k_point_ev": 2.348, "largest_force_left_ev_angstrom": 0.117, "structure_from_learned_potential": {"lattice_angstrom": [[9.228, 5.328, 0.0], [-9.228, 5.328, 0.0], [0.0, 0.0, 45.786]], "sites_fractional": [["Si", 0.0007, 0.5054, 0.5992], ["Si", 0.1661, 0.8464, 0.5995], ["Si", 0.9991, 0.0064, 0.5971], ["Si", 0.1666, 0.3353, 0.5988], ["Si", 0.3315, 0.6734, 0.6001], ["Si", 0.3371, 0.1747, 0.598], ["Si", 0.5026, 0.5095, 0.5995], ["Si", 0.6631, 0.8379, 0.6002], ["Si", 0.5003, 0.0058, 0.5995], ["Si", 0.6689, 0.3382, 0.5972], ["Si", 0.839, 0.6809, 0.6004], ["Si", 0.8336, 0.1745, 0.5968], ["C", 0.1651, 0.6748, 0.5865], ["C", 0.3351, 0.0072, 0.585], ["C", 0.169, 0.1715, 0.5845], ["C", 0.3329, 0.5047, 0.5858], ["C", 0.4989, 0.8382, 0.5853], ["C", 0.5028, 0.3411, 0.5852], ["C", 0.6692, 0.6742, 0.5858], ["C", 0.8308, 0.0046, 0.5851], ["C", 0.666, 0.1712, 0.5839], ["C", 0.8351, 0.5084, 0.5858], ["C", 0.0009, 0.841, 0.5841], ["C", 0.0029, 0.34, 0.5846], ["Si", 0.1663, 0.6682, 0.5444], ["Si", 0.3334, 0.0009, 0.5438], ["Si", 0.1672, 0.1673, 0.5433], ["Si", 0.3333, 0.501, 0.5442], ["Si", 0.4998, 0.834, 0.5441], ["Si", 0.5004, 0.3347, 0.5436], ["Si", 0.6672, 0.6682, 0.5442], ["Si", 0.8322, 0.0001, 0.5437], ["Si", 0.6661, 0.1669, 0.5432], ["Si", 0.8338, 0.502, 0.544], ["Si", 0.0, 0.8341, 0.5434], ["Si", 0.001, 0.3348, 0.5435], ["C", 0.1667, 0.5, 0.5299], ["C", 0.3333, 0.8333, 0.5299], ["C", 0.1667, 1.0, 0.5299], ["C", 0.3333, 0.3333, 0.5299], ["C", 0.5, 0.6667, 0.5299], ["C", 0.5, 0.1667, 0.5299], ["C", 0.6667, 0.5, 0.5299], ["C", 0.8333, 0.8333, 0.5299], ["C", 0.6667, 1.0, 0.5299], ["C", 0.8333, 0.3333, 0.5299], ["C", 0.0, 0.6667, 0.5299], ["C", 0.0, 0.1667, 0.5299], ["Si", 0.1667, 0.5, 0.4885], ["Si", 0.3333, 0.8333, 0.4885], ["Si", 0.1667, 1.0, 0.4885], ["Si", 0.3333, 0.3333, 0.4885], ["Si", 0.5, 0.6667, 0.4885], ["Si", 0.5, 0.1667, 0.4885], ["Si", 0.6667, 0.5, 0.4885], ["Si", 0.8333, 0.8333, 0.4885], ["Si", 0.6667, 1.0, 0.4885], ["Si", 0.8333, 0.3333, 0.4885], ["Si", 0.0, 0.6667, 0.4885], ["Si", 0.0, 0.1667, 0.4885], ["C", 0.1667, 0.6667, 0.4748], ["C", 0.3333, 0.0, 0.4748], ["C", 0.1667, 0.1667, 0.4748], ["C", 0.3333, 0.5, 0.4748], ["C", 0.5, 0.8333, 0.4748], ["C", 0.5, 0.3333, 0.4748], ["C", 0.6667, 0.6667, 0.4748], ["C", 0.8333, 0.0, 0.4748], ["C", 0.6667, 0.1667, 0.4748], ["C", 0.8333, 0.5, 0.4748], ["C", 0.0, 0.8333, 0.4748], ["C", 0.0, 0.3333, 0.4748], ["Si", 0.1667, 0.6667, 0.4335], ["Si", 0.3333, 0.0, 0.4335], ["Si", 0.1667, 0.1667, 0.4335], ["Si", 0.3333, 0.5, 0.4335], ["Si", 0.5, 0.8333, 0.4335], ["Si", 0.5, 0.3333, 0.4335], ["Si", 0.6667, 0.6667, 0.4335], ["Si", 0.8333, 0.0, 0.4335], ["Si", 0.6667, 0.1667, 0.4335], ["Si", 0.8333, 0.5, 0.4335], ["Si", 0.0, 0.8333, 0.4335], ["Si", 0.0, 0.3333, 0.4335], ["C", 1.0, 0.5, 0.4199], ["C", 0.1667, 0.8333, 0.4199], ["C", 0.0, 0.0, 0.4199], ["C", 0.1667, 0.3333, 0.4199], ["C", 0.3333, 0.6667, 0.4199], ["C", 0.3333, 0.1667, 0.4199], ["C", 0.5, 0.5, 0.4199], ["C", 0.6667, 0.8333, 0.4199], ["C", 0.5, 1.0, 0.4199], ["C", 0.6667, 0.3333, 0.4199], ["C", 0.8333, 0.6667, 0.4199], ["C", 0.8333, 0.1667, 0.4199], ["Si", 1.0, 0.5, 0.3786], ["Si", 0.1667, 0.8333, 0.3786], ["Si", 0.0, 0.0, 0.3786], ["Si", 0.1667, 0.3333, 0.3786], ["Si", 0.3333, 0.6667, 0.3786], ["Si", 0.3333, 0.1667, 0.3786], ["Si", 0.5, 0.5, 0.3786], ["Si", 0.6667, 0.8333, 0.3786], ["Si", 0.5, 1.0, 0.3786], ["Si", 0.6667, 0.3333, 0.3786], ["Si", 0.8333, 0.6667, 0.3786], ["Si", 0.8333, 0.1667, 0.3786], ["C", 0.1667, 0.6667, 0.3648], ["C", 0.3333, 0.0, 0.3648], ["C", 0.1667, 0.1667, 0.3648], ["C", 0.3333, 0.5, 0.3648], ["C", 0.5, 0.8333, 0.3648], ["C", 0.5, 0.3333, 0.3648], ["C", 0.6667, 0.6667, 0.3648], ["C", 0.8333, 0.0, 0.3648], ["C", 0.6667, 0.1667, 0.3648], ["C", 0.8333, 0.5, 0.3648], ["C", 0.0, 0.8333, 0.3648], ["C", 0.0, 0.3333, 0.3648], ["H", 0.1667, 0.6667, 0.3414], ["H", 0.3333, 0.0, 0.3414], ["H", 0.1667, 0.1667, 0.3414], ["H", 0.3333, 0.5, 0.3414], ["H", 0.5, 0.8333, 0.3414], ["H", 0.5, 0.3333, 0.3414], ["H", 0.6667, 0.6667, 0.3414], ["H", 0.8333, 0.0, 0.3414], ["H", 0.6667, 0.1667, 0.3414], ["H", 0.8333, 0.5, 0.3414], ["H", 0.0, 0.8333, 0.3414], ["H", 0.0, 0.3333, 0.3414], ["Si", 0.9963, 0.4944, 0.998], ["Si", 0.1637, 0.8313, 0.0004], ["Si", 0.9987, 0.9988, 0.0017], ["Si", 0.1626, 0.3321, 0.0014], ["Si", 0.331, 0.6692, 0.9983], ["Si", 0.3314, 0.1668, 0.0006], ["Si", 0.494, 0.4963, 0.9996], ["Si", 0.6663, 0.8319, 0.0004], ["Si", 0.5051, 0.9993, 0.9999], ["Si", 0.6624, 0.3295, 0.9996], ["Si", 0.8337, 0.666, 0.9997], ["Si", 0.829, 0.1614, 0.0014], ["C", 0.162, 0.6639, 0.013], ["C", 0.3339, 0.9989, 0.0125], ["C", 0.1652, 0.1662, 0.0145], ["C", 0.3301, 0.5004, 0.0134], ["C", 0.4998, 0.8315, 0.014], ["C", 0.4981, 0.3324, 0.0139], ["C", 0.664, 0.6629, 0.0125], ["C", 0.8319, 0.9976, 0.0148], ["C", 0.6662, 0.1667, 0.0144], ["C", 0.8307, 0.4975, 0.0125], ["C", 0.9988, 0.8321, 0.0146], ["C", 0.996, 0.3296, 0.0138], ["Si", 0.1656, 0.6659, 0.0544], ["Si", 0.3336, 0.9997, 0.0546], ["Si", 0.1665, 0.1668, 0.0554], ["Si", 0.333, 0.5006, 0.0547], ["Si", 0.4998, 0.8328, 0.0548], ["Si", 0.4999, 0.3334, 0.055], ["Si", 0.6659, 0.6657, 0.0545], ["Si", 0.8329, 0.9996, 0.0555], ["Si", 0.6666, 0.1668, 0.0552], ["Si", 0.8331, 0.4997, 0.0543], ["Si", 0.9998, 0.8327, 0.0554], ["Si", 0.9994, 0.333, 0.0551], ["C", 0.1667, 0.5, 0.0686], ["C", 0.3333, 0.8333, 0.0686], ["C", 0.1667, 1.0, 0.0686], ["C", 0.3333, 0.3333, 0.0686], ["C", 0.5, 0.6667, 0.0686], ["C", 0.5, 0.1667, 0.0686], ["C", 0.6667, 0.5, 0.0686], ["C", 0.8333, 0.8333, 0.0686], ["C", 0.6667, 1.0, 0.0686], ["C", 0.8333, 0.3333, 0.0686], ["C", 0.0, 0.6667, 0.0686], ["C", 0.0, 0.1667, 0.0686], ["Si", 0.1667, 0.5, 0.11], ["Si", 0.3333, 0.8333, 0.11], ["Si", 0.1667, 1.0, 0.11], ["Si", 0.3333, 0.3333, 0.11], ["Si", 0.5, 0.6667, 0.11], ["Si", 0.5, 0.1667, 0.11], ["Si", 0.6667, 0.5, 0.11], ["Si", 0.8333, 0.8333, 0.11], ["Si", 0.6667, 1.0, 0.11], ["Si", 0.8333, 0.3333, 0.11], ["Si", 0.0, 0.6667, 0.11], ["Si", 0.0, 0.1667, 0.11], ["C", 0.1667, 0.6667, 0.1238], ["C", 0.3333, 0.0, 0.1238], ["C", 0.1667, 0.1667, 0.1238], ["C", 0.3333, 0.5, 0.1238], ["C", 0.5, 0.8333, 0.1238], ["C", 0.5, 0.3333, 0.1238], ["C", 0.6667, 0.6667, 0.1238], ["C", 0.8333, 0.0, 0.1238], ["C", 0.6667, 0.1667, 0.1238], ["C", 0.8333, 0.5, 0.1238], ["C", 0.0, 0.8333, 0.1238], ["C", 0.0, 0.3333, 0.1238], ["Si", 0.1667, 0.6667, 0.165], ["Si", 0.3333, 0.0, 0.165], ["Si", 0.1667, 0.1667, 0.165], ["Si", 0.3333, 0.5, 0.165], ["Si", 0.5, 0.8333, 0.165], ["Si", 0.5, 0.3333, 0.165], ["Si", 0.6667, 0.6667, 0.165], ["Si", 0.8333, 0.0, 0.165], ["Si", 0.6667, 0.1667, 0.165], ["Si", 0.8333, 0.5, 0.165], ["Si", 0.0, 0.8333, 0.165], ["Si", 0.0, 0.3333, 0.165], ["C", 1.0, 0.5, 0.1786], ["C", 0.1667, 0.8333, 0.1786], ["C", 0.0, 0.0, 0.1786], ["C", 0.1667, 0.3333, 0.1786], ["C", 0.3333, 0.6667, 0.1786], ["C", 0.3333, 0.1667, 0.1786], ["C", 0.5, 0.5, 0.1786], ["C", 0.6667, 0.8333, 0.1786], ["C", 0.5, 1.0, 0.1786], ["C", 0.6667, 0.3333, 0.1786], ["C", 0.8333, 0.6667, 0.1786], ["C", 0.8333, 0.1667, 0.1786], ["Si", 1.0, 0.5, 0.22], ["Si", 0.1667, 0.8333, 0.22], ["Si", 0.0, 0.0, 0.22], ["Si", 0.1667, 0.3333, 0.22], ["Si", 0.3333, 0.6667, 0.22], ["Si", 0.3333, 0.1667, 0.22], ["Si", 0.5, 0.5, 0.22], ["Si", 0.6667, 0.8333, 0.22], ["Si", 0.5, 1.0, 0.22], ["Si", 0.6667, 0.3333, 0.22], ["Si", 0.8333, 0.6667, 0.22], ["Si", 0.8333, 0.1667, 0.22], ["C", 0.1667, 0.6667, 0.2337], ["C", 0.3333, 0.0, 0.2337], ["C", 0.1667, 0.1667, 0.2337], ["C", 0.3333, 0.5, 0.2337], ["C", 0.5, 0.8333, 0.2337], ["C", 0.5, 0.3333, 0.2337], ["C", 0.6667, 0.6667, 0.2337], ["C", 0.8333, 0.0, 0.2337], ["C", 0.6667, 0.1667, 0.2337], ["C", 0.8333, 0.5, 0.2337], ["C", 0.0, 0.8333, 0.2337], ["C", 0.0, 0.3333, 0.2337], ["H", 0.1667, 0.6667, 0.2571], ["H", 0.3333, 0.0, 0.2571], ["H", 0.1667, 0.1667, 0.2571], ["H", 0.3333, 0.5, 0.2571], ["H", 0.5, 0.8333, 0.2571], ["H", 0.5, 0.3333, 0.2571], ["H", 0.6667, 0.6667, 0.2571], ["H", 0.8333, 0.0, 0.2571], ["H", 0.6667, 0.1667, 0.2571], ["H", 0.8333, 0.5, 0.2571], ["H", 0.0, 0.8333, 0.2571], ["H", 0.0, 0.3333, 0.2571], ["O", 0.8904, 0.906, 0.6834], ["Y", 0.7775, 0.3876, 0.869], ["O", 0.8311, 0.189, 0.6323], ["Y", 0.5594, 0.3962, 0.6686], ["O", 0.853, 0.6829, 0.7288], ["Ge", 0.224, 0.2245, 0.6572], ["O", 0.0054, 0.586, 0.8458], ["O", 0.4085, 0.0557, 0.7779], ["O", 0.6069, 0.3817, 0.9045], ["O", 0.7502, 0.4063, 0.7426], ["O", 0.8158, 0.2445, 0.6827], ["O", 0.4804, 0.1946, 0.6933], ["Y", 0.5577, 0.4982, 0.8104], ["O", 0.7369, 0.5421, 0.843], ["O", 0.3486, 0.1929, 0.635], ["O", 0.0087, 0.8645, 0.9117], ["Y", 0.4025, 0.2366, 0.8832], ["Y", 0.3548, 0.9954, 0.6689], ["O", 0.9882, 0.8458, 0.843], ["O", 0.0679, 0.1809, 0.8558], ["O", 0.3288, 0.6867, 0.9637], ["O", 0.2318, 0.8127, 0.7357], ["O", 0.0008, 0.9925, 0.9658], ["O", 0.5422, 0.9025, 0.6908], ["O", 0.0652, 0.2596, 0.7211], ["Y", 0.1348, 0.5507, 0.8021], ["O", 0.1527, 0.3462, 0.8074], ["O", 0.7911, 0.2058, 0.8406], ["Ge", 0.3178, 0.3274, 0.9484], ["O", 0.2353, 0.7403, 0.8934], ["O", 0.509, 0.5174, 0.6351], ["O", 0.7994, 0.483, 0.6788], ["O", 0.6306, 0.126, 0.7395], ["O", 0.7079, 0.9423, 0.8011], ["Ge", 0.2041, 0.6368, 0.7273], ["O", 0.9365, 0.5935, 0.7939], ["O", 0.5507, 0.196, 0.8574], ["O", 0.1618, 0.3255, 0.9647], ["Y", 0.7741, 0.0166, 0.6678], ["O", 0.4914, 0.6524, 0.8203], ["Ge", 0.8341, 0.3517, 0.6529], ["Y", 0.3455, 0.8509, 0.9331], ["O", 0.8616, 0.7111, 0.6358], ["O", 0.3781, 0.3582, 0.8446], ["O", 0.4365, 0.097, 0.9168], ["O", 0.9883, 0.49, 0.6354], ["Y", 0.6539, 0.0421, 0.8795], ["O", 0.9912, 0.4433, 0.8938], ["Y", 0.4916, 0.2284, 0.7415], ["Y", 0.8718, 0.2779, 0.7279], ["Y", 0.9278, 0.1643, 0.8101], ["O", 0.5274, 0.0038, 0.9648], ["O", 0.0576, 0.7811, 0.6842], ["Y", 0.2919, 0.4008, 0.7284], ["O", 0.269, 0.1914, 0.7387], ["O", 0.7418, 0.233, 0.9123], ["O", 0.3265, 0.1802, 0.9647], ["Ge", 0.5942, 0.8272, 0.831], ["O", 0.638, 0.3395, 0.7975], ["O", 0.8217, 0.1458, 0.9651], ["O", 0.1546, 0.8401, 0.9636], ["O", 0.2679, 0.7754, 0.7984], ["Ge", 0.6065, 0.96, 0.727], ["O", 0.6528, 0.3222, 0.964], ["O", 0.5617, 0.9005, 0.9167], ["O", 0.5074, 0.9214, 0.8418], ["O", 0.853, 0.6846, 0.9639], ["O", 0.2062, 0.5362, 0.7575], ["Ge", 0.9017, 0.678, 0.8268], ["O", 0.9535, 0.0131, 0.7742], ["Ge", 0.6647, 0.615, 0.7337], ["O", 0.676, 0.3347, 0.6338], ["O", 0.1636, 0.0628, 0.6778], ["Ge", 0.1246, 0.5899, 0.8742], ["Ge", 0.2104, 0.3504, 0.8435], ["O", 0.9899, 0.4692, 0.9633], ["Y", 0.9743, 0.3129, 0.9321], ["O", 0.4837, 0.8436, 0.7542], ["Ge", 0.9969, 0.8422, 0.9484], ["Ge", 0.3456, 0.8759, 0.7677], ["Y", 0.4654, 0.6646, 0.6667], ["Ge", 0.9263, 0.6226, 0.7008], ["O", 0.8465, 0.0527, 0.9135], ["O", 0.6832, 0.8408, 0.9648], ["O", 0.9975, 0.0126, 0.633], ["Y", 0.9414, 0.9577, 0.8777], ["O", 0.2753, 0.3016, 0.9122], ["O", 0.157, 0.3127, 0.6348], ["O", 0.1628, 0.8793, 0.6348], ["O", 0.019, 0.5388, 0.7166], ["O", 0.578, 0.5742, 0.7002], ["O", 0.2146, 0.5168, 0.8524], ["Ge", 0.9972, 0.8717, 0.6571], ["Y", 0.5667, 0.1181, 0.8156], ["O", 0.4965, 0.0146, 0.6348], ["O", 0.6536, 0.838, 0.6361], ["Ge", 0.7063, 0.9824, 0.9419], ["O", 0.3099, 0.6071, 0.7033], ["O", 0.901, 0.3283, 0.7819], ["Y", 0.0368, 0.0475, 0.7237], ["O", 0.5335, 0.4749, 0.757], ["O", 0.7749, 0.7118, 0.8003], ["O", 0.6802, 0.7741, 0.7492], ["O", 0.7955, 0.0314, 0.7211], ["Ge", 0.7889, 0.8569, 0.7795], ["O", 0.7271, 0.8895, 0.8591], ["Ge", 0.8036, 0.4242, 0.7785], ["O", 0.3329, 0.3653, 0.6811], ["O", 0.4718, 0.479, 0.9636], ["O", 0.3283, 0.6742, 0.6352], ["Ge", 0.6004, 0.2486, 0.9292]]}, "structure_after_r2scan": {"lattice_angstrom": [[9.228, 5.328, 0.0], [-9.228, 5.328, 0.0], [0.0, 0.0, 45.786]], "sites_fractional": [["Si", 0.0004, 0.5009, 0.5991], ["Si", 0.1654, 0.842, 0.5989], ["Si", 0.9981, 0.0021, 0.5971], ["Si", 0.1658, 0.331, 0.5988], ["Si", 0.3322, 0.6693, 0.6], ["Si", 0.3369, 0.1708, 0.5976], ["Si", 0.5033, 0.5055, 0.5992], ["Si", 0.6638, 0.8347, 0.5996], ["Si", 0.4993, 0.0017, 0.5992], ["Si", 0.6692, 0.334, 0.5971], ["Si", 0.8384, 0.6753, 0.5998], ["Si", 0.833, 0.1701, 0.5964], ["C", 0.1654, 0.6711, 0.5866], ["C", 0.3344, 0.0036, 0.5848], ["C", 0.1682, 0.1676, 0.5846], ["C", 0.3328, 0.5008, 0.586], ["C", 0.4988, 0.8348, 0.5852], ["C", 0.503, 0.3375, 0.5852], ["C", 0.6692, 0.6707, 0.5856], ["C", 0.8312, 0.0016, 0.5848], ["C", 0.6654, 0.1674, 0.5838], ["C", 0.8349, 0.5044, 0.5856], ["C", 0.0002, 0.8373, 0.5839], ["C", 0.0028, 0.3363, 0.5845], ["Si", 0.1663, 0.6674, 0.5444], ["Si", 0.3334, 0.0003, 0.5436], ["Si", 0.1671, 0.1666, 0.5434], ["Si", 0.3332, 0.5001, 0.5442], ["Si", 0.4997, 0.8334, 0.5441], ["Si", 0.5006, 0.3341, 0.5436], ["Si", 0.6672, 0.6674, 0.5441], ["Si", 0.8322, 0.9996, 0.5435], ["Si", 0.6658, 0.1661, 0.5432], ["Si", 0.8337, 0.5012, 0.5439], ["Si", 0.9998, 0.8336, 0.5433], ["Si", 0.0011, 0.3342, 0.5435], ["C", 0.1667, 0.5, 0.5299], ["C", 0.3333, 0.8333, 0.5299], ["C", 0.1667, 1.0, 0.5299], ["C", 0.3333, 0.3333, 0.5299], ["C", 0.5, 0.6667, 0.5299], ["C", 0.5, 0.1667, 0.5299], ["C", 0.6667, 0.5, 0.5299], ["C", 0.8333, 0.8333, 0.5299], ["C", 0.6667, 1.0, 0.5299], ["C", 0.8333, 0.3333, 0.5299], ["C", 0.0, 0.6667, 0.5299], ["C", 0.0, 0.1667, 0.5299], ["Si", 0.1667, 0.5, 0.4885], ["Si", 0.3333, 0.8333, 0.4885], ["Si", 0.1667, 1.0, 0.4885], ["Si", 0.3333, 0.3333, 0.4885], ["Si", 0.5, 0.6667, 0.4885], ["Si", 0.5, 0.1667, 0.4885], ["Si", 0.6667, 0.5, 0.4885], ["Si", 0.8333, 0.8333, 0.4885], ["Si", 0.6667, 1.0, 0.4885], ["Si", 0.8333, 0.3333, 0.4885], ["Si", 0.0, 0.6667, 0.4885], ["Si", 0.0, 0.1667, 0.4885], ["C", 0.1667, 0.6667, 0.4748], ["C", 0.3333, 0.0, 0.4748], ["C", 0.1667, 0.1667, 0.4748], ["C", 0.3333, 0.5, 0.4748], ["C", 0.5, 0.8333, 0.4748], ["C", 0.5, 0.3333, 0.4748], ["C", 0.6667, 0.6667, 0.4748], ["C", 0.8333, 0.0, 0.4748], ["C", 0.6667, 0.1667, 0.4748], ["C", 0.8333, 0.5, 0.4748], ["C", 0.0, 0.8333, 0.4748], ["C", 0.0, 0.3333, 0.4748], ["Si", 0.1667, 0.6667, 0.4335], ["Si", 0.3333, 0.0, 0.4335], ["Si", 0.1667, 0.1667, 0.4335], ["Si", 0.3333, 0.5, 0.4335], ["Si", 0.5, 0.8333, 0.4335], ["Si", 0.5, 0.3333, 0.4335], ["Si", 0.6667, 0.6667, 0.4335], ["Si", 0.8333, 0.0, 0.4335], ["Si", 0.6667, 0.1667, 0.4335], ["Si", 0.8333, 0.5, 0.4335], ["Si", 0.0, 0.8333, 0.4335], ["Si", 0.0, 0.3333, 0.4335], ["C", 1.0, 0.5, 0.4199], ["C", 0.1667, 0.8333, 0.4199], ["C", 0.0, 0.0, 0.4199], ["C", 0.1667, 0.3333, 0.4199], ["C", 0.3333, 0.6667, 0.4199], ["C", 0.3333, 0.1667, 0.4199], ["C", 0.5, 0.5, 0.4199], ["C", 0.6667, 0.8333, 0.4199], ["C", 0.5, 1.0, 0.4199], ["C", 0.6667, 0.3333, 0.4199], ["C", 0.8333, 0.6667, 0.4199], ["C", 0.8333, 0.1667, 0.4199], ["Si", 1.0, 0.5, 0.3786], ["Si", 0.1667, 0.8333, 0.3786], ["Si", 0.0, 0.0, 0.3786], ["Si", 0.1667, 0.3333, 0.3786], ["Si", 0.3333, 0.6667, 0.3786], ["Si", 0.3333, 0.1667, 0.3786], ["Si", 0.5, 0.5, 0.3786], ["Si", 0.6667, 0.8333, 0.3786], ["Si", 0.5, 1.0, 0.3786], ["Si", 0.6667, 0.3333, 0.3786], ["Si", 0.8333, 0.6667, 0.3786], ["Si", 0.8333, 0.1667, 0.3786], ["C", 0.1667, 0.6667, 0.3648], ["C", 0.3333, 0.0, 0.3648], ["C", 0.1667, 0.1667, 0.3648], ["C", 0.3333, 0.5, 0.3648], ["C", 0.5, 0.8333, 0.3648], ["C", 0.5, 0.3333, 0.3648], ["C", 0.6667, 0.6667, 0.3648], ["C", 0.8333, 0.0, 0.3648], ["C", 0.6667, 0.1667, 0.3648], ["C", 0.8333, 0.5, 0.3648], ["C", 0.0, 0.8333, 0.3648], ["C", 0.0, 0.3333, 0.3648], ["H", 0.1667, 0.6667, 0.3414], ["H", 0.3333, 0.0, 0.3414], ["H", 0.1667, 0.1667, 0.3414], ["H", 0.3333, 0.5, 0.3414], ["H", 0.5, 0.8333, 0.3414], ["H", 0.5, 0.3333, 0.3414], ["H", 0.6667, 0.6667, 0.3414], ["H", 0.8333, 0.0, 0.3414], ["H", 0.6667, 0.1667, 0.3414], ["H", 0.8333, 0.5, 0.3414], ["H", 0.0, 0.8333, 0.3414], ["H", 0.0, 0.3333, 0.3414], ["Si", 0.9972, 0.4942, 0.998], ["Si", 0.1653, 0.8309, 0.0007], ["Si", 0.9995, 0.9976, 0.0013], ["Si", 0.1642, 0.3312, 0.0012], ["Si", 0.3322, 0.668, 0.9983], ["Si", 0.332, 0.1653, 0.0006], ["Si", 0.4953, 0.4957, 0.9995], ["Si", 0.6666, 0.8306, 0.0005], ["Si", 0.5029, 0.9989, 0.0], ["Si", 0.6635, 0.3286, 0.9995], ["Si", 0.8343, 0.6647, 0.9995], ["Si", 0.8287, 0.1593, 0.0011], ["C", 0.1633, 0.6633, 0.0129], ["C", 0.3333, 0.9984, 0.013], ["C", 0.1655, 0.1651, 0.0142], ["C", 0.3311, 0.4995, 0.0132], ["C", 0.5003, 0.8311, 0.0137], ["C", 0.4991, 0.3314, 0.0137], ["C", 0.6647, 0.662, 0.0124], ["C", 0.8327, 0.9967, 0.0145], ["C", 0.6667, 0.1658, 0.0141], ["C", 0.8314, 0.4967, 0.0124], ["C", 0.9994, 0.8312, 0.0144], ["C", 0.9967, 0.3283, 0.0133], ["Si", 0.1658, 0.6658, 0.0544], ["Si", 0.3334, 0.9996, 0.0547], ["Si", 0.1664, 0.1664, 0.0553], ["Si", 0.3331, 0.5004, 0.0547], ["Si", 0.4999, 0.8326, 0.0547], ["Si", 0.5001, 0.3332, 0.0549], ["Si", 0.6659, 0.6653, 0.0545], ["Si", 0.8331, 0.9995, 0.0554], ["Si", 0.6668, 0.1667, 0.0551], ["Si", 0.8331, 0.4994, 0.0543], ["Si", 0.9999, 0.8326, 0.0553], ["Si", 0.9993, 0.3324, 0.0549], ["C", 0.1667, 0.5, 0.0686], ["C", 0.3333, 0.8333, 0.0686], ["C", 0.1667, 1.0, 0.0686], ["C", 0.3333, 0.3333, 0.0686], ["C", 0.5, 0.6667, 0.0686], ["C", 0.5, 0.1667, 0.0686], ["C", 0.6667, 0.5, 0.0686], ["C", 0.8333, 0.8333, 0.0686], ["C", 0.6667, 1.0, 0.0686], ["C", 0.8333, 0.3333, 0.0686], ["C", 0.0, 0.6667, 0.0686], ["C", 0.0, 0.1667, 0.0686], ["Si", 0.1667, 0.5, 0.11], ["Si", 0.3333, 0.8333, 0.11], ["Si", 0.1667, 1.0, 0.11], ["Si", 0.3333, 0.3333, 0.11], ["Si", 0.5, 0.6667, 0.11], ["Si", 0.5, 0.1667, 0.11], ["Si", 0.6667, 0.5, 0.11], ["Si", 0.8333, 0.8333, 0.11], ["Si", 0.6667, 1.0, 0.11], ["Si", 0.8333, 0.3333, 0.11], ["Si", 0.0, 0.6667, 0.11], ["Si", 0.0, 0.1667, 0.11], ["C", 0.1667, 0.6667, 0.1238], ["C", 0.3333, 0.0, 0.1238], ["C", 0.1667, 0.1667, 0.1238], ["C", 0.3333, 0.5, 0.1238], ["C", 0.5, 0.8333, 0.1238], ["C", 0.5, 0.3333, 0.1238], ["C", 0.6667, 0.6667, 0.1238], ["C", 0.8333, 0.0, 0.1238], ["C", 0.6667, 0.1667, 0.1238], ["C", 0.8333, 0.5, 0.1238], ["C", 0.0, 0.8333, 0.1238], ["C", 0.0, 0.3333, 0.1238], ["Si", 0.1667, 0.6667, 0.165], ["Si", 0.3333, 0.0, 0.165], ["Si", 0.1667, 0.1667, 0.165], ["Si", 0.3333, 0.5, 0.165], ["Si", 0.5, 0.8333, 0.165], ["Si", 0.5, 0.3333, 0.165], ["Si", 0.6667, 0.6667, 0.165], ["Si", 0.8333, 0.0, 0.165], ["Si", 0.6667, 0.1667, 0.165], ["Si", 0.8333, 0.5, 0.165], ["Si", 0.0, 0.8333, 0.165], ["Si", 0.0, 0.3333, 0.165], ["C", 1.0, 0.5, 0.1786], ["C", 0.1667, 0.8333, 0.1786], ["C", 0.0, 0.0, 0.1786], ["C", 0.1667, 0.3333, 0.1786], ["C", 0.3333, 0.6667, 0.1786], ["C", 0.3333, 0.1667, 0.1786], ["C", 0.5, 0.5, 0.1786], ["C", 0.6667, 0.8333, 0.1786], ["C", 0.5, 1.0, 0.1786], ["C", 0.6667, 0.3333, 0.1786], ["C", 0.8333, 0.6667, 0.1786], ["C", 0.8333, 0.1667, 0.1786], ["Si", 1.0, 0.5, 0.22], ["Si", 0.1667, 0.8333, 0.22], ["Si", 0.0, 0.0, 0.22], ["Si", 0.1667, 0.3333, 0.22], ["Si", 0.3333, 0.6667, 0.22], ["Si", 0.3333, 0.1667, 0.22], ["Si", 0.5, 0.5, 0.22], ["Si", 0.6667, 0.8333, 0.22], ["Si", 0.5, 1.0, 0.22], ["Si", 0.6667, 0.3333, 0.22], ["Si", 0.8333, 0.6667, 0.22], ["Si", 0.8333, 0.1667, 0.22], ["C", 0.1667, 0.6667, 0.2337], ["C", 0.3333, 0.0, 0.2337], ["C", 0.1667, 0.1667, 0.2337], ["C", 0.3333, 0.5, 0.2337], ["C", 0.5, 0.8333, 0.2337], ["C", 0.5, 0.3333, 0.2337], ["C", 0.6667, 0.6667, 0.2337], ["C", 0.8333, 0.0, 0.2337], ["C", 0.6667, 0.1667, 0.2337], ["C", 0.8333, 0.5, 0.2337], ["C", 0.0, 0.8333, 0.2337], ["C", 0.0, 0.3333, 0.2337], ["H", 0.1667, 0.6667, 0.2571], ["H", 0.3333, 0.0, 0.2571], ["H", 0.1667, 0.1667, 0.2571], ["H", 0.3333, 0.5, 0.2571], ["H", 0.5, 0.8333, 0.2571], ["H", 0.5, 0.3333, 0.2571], ["H", 0.6667, 0.6667, 0.2571], ["H", 0.8333, 0.0, 0.2571], ["H", 0.6667, 0.1667, 0.2571], ["H", 0.8333, 0.5, 0.2571], ["H", 0.0, 0.8333, 0.2571], ["H", 0.0, 0.3333, 0.2571], ["O", 0.8928, 0.8895, 0.6837], ["Y", 0.7887, 0.3796, 0.8695], ["O", 0.8298, 0.1809, 0.632], ["Y", 0.5623, 0.3884, 0.668], ["O", 0.861, 0.6687, 0.7288], ["Ge", 0.2249, 0.2192, 0.657], ["O", 0.0183, 0.5784, 0.8454], ["O", 0.4222, 0.044, 0.7776], ["O", 0.6238, 0.3784, 0.9043], ["O", 0.7606, 0.3926, 0.742], ["O", 0.8264, 0.2365, 0.6823], ["O", 0.4844, 0.1875, 0.6929], ["Y", 0.5661, 0.4857, 0.8095], ["O", 0.745, 0.5265, 0.8419], ["O", 0.3483, 0.1869, 0.6347], ["O", 0.0151, 0.8556, 0.9118], ["Y", 0.4197, 0.2405, 0.8835], ["Y", 0.3497, 0.9899, 0.668], ["O", 0.991, 0.8322, 0.8419], ["O", 0.0759, 0.1675, 0.8543], ["O", 0.3309, 0.6824, 0.9634], ["O", 0.2467, 0.8041, 0.7356], ["O", 0.0015, 0.9892, 0.9652], ["O", 0.5625, 0.8863, 0.6908], ["O", 0.076, 0.2495, 0.7196], ["Y", 0.1439, 0.5392, 0.8019], ["O", 0.1637, 0.3361, 0.8064], ["O", 0.8007, 0.1943, 0.8404], ["Ge", 0.3229, 0.3262, 0.9486], ["O", 0.2522, 0.7325, 0.8928], ["O", 0.5118, 0.511, 0.6349], ["O", 0.8032, 0.4718, 0.6788], ["O", 0.638, 0.1111, 0.7375], ["O", 0.7225, 0.9282, 0.8016], ["Ge", 0.2125, 0.6263, 0.727], ["O", 0.9463, 0.579, 0.7936], ["O", 0.5613, 0.1891, 0.8574], ["O", 0.1655, 0.3247, 0.9641], ["Y", 0.7884, 0.0098, 0.6668], ["O", 0.5039, 0.6424, 0.8198], ["Ge", 0.8362, 0.3424, 0.6527], ["Y", 0.3524, 0.8488, 0.9339], ["O", 0.8612, 0.6997, 0.6354], ["O", 0.3863, 0.3463, 0.8434], ["O", 0.4437, 0.0952, 0.916], ["O", 0.9888, 0.4826, 0.6351], ["Y", 0.6632, 0.0335, 0.8793], ["O", 0.0018, 0.4372, 0.8936], ["Y", 0.5018, 0.2162, 0.7409], ["Y", 0.8823, 0.2669, 0.7274], ["Y", 0.9385, 0.1534, 0.8099], ["O", 0.5176, 0.005, 0.965], ["O", 0.0626, 0.7706, 0.6833], ["Y", 0.3014, 0.3905, 0.7277], ["O", 0.2796, 0.1818, 0.7384], ["O", 0.749, 0.2243, 0.9124], ["O", 0.327, 0.1775, 0.9646], ["Ge", 0.6045, 0.8159, 0.8313], ["O", 0.6449, 0.3268, 0.7962], ["O", 0.8219, 0.1408, 0.9643], ["O", 0.1588, 0.8388, 0.9636], ["O", 0.2802, 0.7624, 0.798], ["Ge", 0.6218, 0.9456, 0.7269], ["O", 0.6582, 0.3234, 0.9636], ["O", 0.5734, 0.9034, 0.9178], ["O", 0.5195, 0.9127, 0.8413], ["O", 0.8554, 0.6817, 0.9636], ["O", 0.2096, 0.5224, 0.7569], ["Ge", 0.9096, 0.6638, 0.8261], ["O", 0.9666, 0.0023, 0.7742], ["Ge", 0.6738, 0.6061, 0.7333], ["O", 0.6777, 0.3278, 0.6337], ["O", 0.1649, 0.0575, 0.6773], ["Ge", 0.1373, 0.5823, 0.874], ["Ge", 0.2189, 0.3384, 0.8427], ["O", 0.9919, 0.4702, 0.9631], ["Y", 0.9817, 0.3157, 0.9333], ["O", 0.4985, 0.8321, 0.7545], ["Ge", 0.0011, 0.8388, 0.9487], ["Ge", 0.3607, 0.8645, 0.7677], ["Y", 0.4731, 0.6617, 0.6659], ["Ge", 0.9337, 0.6114, 0.7004], ["O", 0.8591, 0.0444, 0.9126], ["O", 0.6851, 0.8353, 0.9647], ["O", 0.9913, 0.0014, 0.6332], ["Y", 0.9511, 0.9466, 0.8773], ["O", 0.2907, 0.3046, 0.9119], ["O", 0.1544, 0.3044, 0.6349], ["O", 0.1611, 0.8748, 0.6343], ["O", 0.029, 0.5296, 0.7154], ["O", 0.5839, 0.5632, 0.7001], ["O", 0.2217, 0.503, 0.8521], ["Ge", 0.9958, 0.858, 0.6564], ["Y", 0.576, 0.1099, 0.816], ["O", 0.4918, 0.0067, 0.6345], ["O", 0.6577, 0.8349, 0.6354], ["Ge", 0.7249, 0.9776, 0.941], ["O", 0.3188, 0.5979, 0.703], ["O", 0.9067, 0.3123, 0.7817], ["Y", 0.0456, 0.0372, 0.7234], ["O", 0.544, 0.4667, 0.7567], ["O", 0.7852, 0.6955, 0.7988], ["O", 0.6964, 0.7689, 0.7484], ["O", 0.812, 0.0249, 0.7215], ["Ge", 0.8027, 0.8453, 0.7794], ["O", 0.7335, 0.8763, 0.8599], ["Ge", 0.8122, 0.4109, 0.778], ["O", 0.3377, 0.3578, 0.6806], ["O", 0.4749, 0.479, 0.9634], ["O", 0.3319, 0.6689, 0.6352], ["Ge", 0.6081, 0.241, 0.9297]]}, "definitions": "The barrier for holes is the channel's valence edge less the insulator's, and that for electrons is the insulator's conduction edge less the channel's. By our own rule, the glass's valence edge passes over one filled level for every 20 anions, which in oxides usually puts it 0.2 to 0.7 eV under the highest, and with nitrogen can put it further. Its conduction edge passes over up to as many empty levels that are spread over fewer than ten atoms.", "run_times": ["r²SCAN and HSE06 on the channel's crystal (8 atoms): 8 s on 16 vCPUs (Intel Xeon).", "melt, quench and vibrations of the glass with PET-MAD, 6 runs (110 atoms): 1,279 to 2,156 s each on 4 vCPUs (AMD EPYC, Intel Xeon).", "r²SCAN relaxation of the glass in the DFT code, 6 runs (110 atoms): 194 to 451 s each on 16 vCPUs (AMD EPYC, Intel Xeon).", "levels of the glass in the DFT code, once with HSE06 and twice with dielectric-dependent PBE0, 6 runs (110 atoms): 304 to 824 s each on 16 vCPUs (AMD EPYC, Intel Xeon).", "melt and quench of the insulator on the channel with PET-MAD, 10 runs (279 atoms): 930 to 4,121 s each on 16 vCPUs (AMD EPYC).", "r²SCAN relaxation of the stack in the DFT code, 10 runs (375 atoms): 166 to 498 s each on 16 vCPUs (AMD EPYC, Intel Xeon)."]}